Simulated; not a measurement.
{"material": "amorphous Sb₁₁Te₈₉", "nominal_atomic_percent": {"Sb": 11.0, "Te": 89.0}, "how_its_cells_were_made": "A learned potential (a NEP) cooled 6 melts of about 100 atoms (starting temperature 1200 K) at 0.7 to 6.3 K/ps, under 0.3 GPa, and another, PET-MAD, annealed them. VASP, in r²SCAN+rVV10 without spin, then relaxed each glass's atoms and volume at 0 K. The melts were cooled under a load, which was chosen to bring six trial glasses near their measured densities. So fast a quench leaves more disorder than a real glass has, and the composition may really crystallise or unmix.", "remarks": ["Some of these results are doubtful; see the notes after them."], "cell": "Number 3 of 5. One cell's values scatter about the glass's.", "atoms_in_the_cell": {"Sb": 12, "Te": 91}, "structure": {"method": "A learned potential's quench, last relaxed in r²SCAN+rVV10 by our DFT code.", "cubic_cell_side_angstrom": 15.421, "positions_angstrom": {"Sb": [[8.43, 3.69, 6.25], [0.5, 14.09, 4.53], [0.11, 11.25, 0.57], [9.01, 4.75, 15.07], [14.04, 2.79, 13.1], [11.81, 10.07, 14.85], [1.04, 8.7, 14.75], [8.61, 6.85, 3.1], [13.13, 10.41, 7.7], [10.08, 2.23, 11.16], [12.9, 6.55, 10.71], [14.54, 10.27, 11.5]], "Te": [[7.89, 1.93, 13.32], [7.83, 6.03, 12.74], [10.69, 1.57, 15.08], [8.33, 0.36, 4.12], [2.04, 4.05, 11.28], [6.11, 11.93, 8.35], [9.74, 13.23, 9.26], [6.73, 5.49, 1.35], [3.09, 2.21, 9.14], [1.95, 13.08, 14.56], [13.67, 12.13, 13.95], [8.13, 8.51, 8.42], [0.5, 14.7, 11.4], [7.08, 13.4, 6.15], [5.36, 4.85, 13.35], [13.52, 5.35, 3.47], [7.56, 8.37, 14.59], [10.11, 11.23, 1.75], [3.45, 5.79, 7.32], [5.74, 14.03, 14.21], [10.44, 8.06, 10.69], [12.33, 2.16, 8.93], [5.85, 5.0, 9.22], [1.98, 2.72, 5.41], [10.07, 1.16, 6.59], [12.86, 5.71, 0.66], [11.51, 10.62, 10.44], [5.56, 1.8, 11.64], [3.65, 8.37, 3.5], [8.78, 11.42, 13.07], [10.87, 8.94, 4.36], [0.7, 0.93, 9.15], [11.0, 15.03, 3.23], [15.2, 10.46, 5.48], [3.9, 11.92, 0.8], [10.16, 14.41, 0.65], [15.1, 12.64, 8.87], [12.23, 14.13, 10.04], [6.07, 2.45, 7.36], [4.73, 12.81, 11.88], [9.0, 11.09, 5.22], [3.69, 7.91, 0.28], [1.97, 9.89, 12.37], [2.3, 11.22, 2.99], [12.72, 11.37, 3.69], [8.47, 0.25, 8.72], [2.4, 12.3, 8.28], [13.85, 13.85, 2.47], [3.37, 14.45, 6.35], [4.3, 15.26, 2.34], [6.91, 6.41, 5.5], [11.42, 8.12, 6.92], [2.48, 6.52, 9.87], [7.45, 10.83, 0.89], [2.55, 3.59, 15.3], [0.09, 0.04, 0.09], [14.65, 8.33, 9.2], [13.18, 1.96, 4.76], [1.19, 1.14, 3.28], [0.4, 4.24, 1.77], [8.93, 4.73, 8.91], [0.97, 6.94, 6.26], [8.31, 14.23, 13.13], [13.55, 8.16, 13.14], [13.81, 2.44, 0.65], [11.33, 12.51, 6.04], [1.48, 1.28, 13.29], [5.63, 14.87, 10.18], [4.66, 12.58, 4.69], [1.14, 7.03, 3.45], [10.12, 4.34, 3.33], [4.87, 1.46, 4.95], [13.98, 15.22, 6.3], [4.75, 2.23, 0.92], [13.48, 9.19, 1.53], [6.15, 7.67, 10.19], [6.65, 9.85, 3.42], [11.78, 4.77, 8.05], [0.13, 5.17, 13.24], [11.46, 4.32, 12.68], [5.95, 9.55, 6.94], [7.02, 14.7, 1.67], [2.02, 9.68, 7.03], [7.57, 3.11, 3.0], [10.47, 7.15, 0.3], [14.74, 3.35, 10.13], [6.33, 10.19, 12.67], [11.51, 0.1, 12.56], [3.78, 7.19, 12.91], [4.51, 5.71, 4.26], [14.73, 3.94, 5.99]]}}, "density": {"method": "The volume that VASP's r²SCAN+rVV10 gave after the learned potential's quench.", "known_error": "It was about 4% under the measured density in 32 chalcogenide glasses and films.", "g_per_cm3": 5.92}, "thermal_conductivity": {"method": "Calculated by the harmonic theory of Allen and Feldman, in r²SCAN+rVV10 without spin, by our plane-wave PAW DFT code. That relaxed the cell's atoms again at its volume, to 0.003 eV/Å, and found its force constants by perturbation theory, at 300 eV and Γ. They were interpolated to 4×4×4 wavevectors. The long-ranged forces of the Born charges are left out in this cell, where the filled and empty levels at that k-point, which may be a defect's, lie within 0.5 eV, and the levels there are smeared by 0.05 eV. A mode's diffusivity sums its couplings to the others by the heat flux, and we gave that sum's delta function a Gaussian's standard deviation of 0.25 meV, which is four spacings of the lower half of the modes. The modes have Bose–Einstein statistics, and the structure is frozen at every temperature. Anharmonicity, the long free paths of sound waves, any electrons' heat and a film's interfaces are left out.", "known_error": "It usually reads low, and it failed its check on changes. For about 35 chalcogenide glasses and films at room temperature, it gave a median of about 0.75 of the measured value, and 0.6 to 1.15 for eight in ten. Most bulk selenides read about 0.7, as did Ge₂Sb₂Te₅, the best-measured film, while one laboratory's films and two Te-rich glasses mostly read high. It followed the changes among bulk Ge–Ga–Se glasses, but among like tellurides it did worse than assuming none. Other temperatures are unchecked, and many such glasses soften or crystallise below 600 K.", "cautions": ["Some of these results are doubtful; see the notes after them."], "at_300_k_w_per_m_k": 0.167, "along_x_y_and_z_at_300_k_w_per_m_k": [0.166, 0.17, 0.167], "by_temperature_w_per_m_k": {"100 K": 0.158, "150 K": 0.164, "200 K": 0.166, "250 K": 0.167, "300 K": 0.167, "400 K": 0.168, "500 K": 0.168, "600 K": 0.168}, "notes_on_the_results": {"cautions": ["In this cell, some interpolated modes away from Γ are imaginary, and are left out."]}}, "notes_on_the_results": {"remarks": ["4 of the 6 melts showed Bragg peaks at first, and ended amorphous only when cooled again, faster.", "1 of the 6 melts ended with crystallites or stacked layers, and is left out."]}, "run_times": ["r²SCAN+rVV10 relaxation, perturbation theory and Allen–Feldman sums in our DFT code (103 atoms): 2,555 s on 16 vCPUs (AMD EPYC)."]}